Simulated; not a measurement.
{"formula": "C12H12CdO6", "space_group": "C222_1", "property": "refractive index and optical absorption", "method": {"name": "r²SCAN+rVV10 by independent particles, moved to HSE06's gap, without excitons, local fields, phonons or spin–orbit coupling", "program": "dft", "known_error": "In our tests on 54 crystals with direct gaps over 1.2 eV, it missed the refractive index measured below the gap by 3% on average, while Abbe numbers were about a quarter too high, and absorption near the edge was often only half the measured."}, "notes": ["Local fields would lower the index and the absorption most for light polarised perpendicular to its chains.", "The onsets share the error of HSE06's gap. In our tests on 150 semiconductors to which it gave 1 to 4 eV, HSE06 missed the measured gap by 0.3 eV on average, and was up to about 1 eV too narrow in ionic ones.", "Coordinates of k are in the reciprocal axes of the conventional cell.", "The remaining notes are on the crystal's structure and ground state.", "The gap in r²SCAN+rVV10 is typically 20 to 30% too narrow, by our tests."], "values": {"refractive_index_at_long_wavelengths": 1.85, "electronic_permittivity": 3.41, "refractive_index_at_589_nm": 1.94, "refractive_index_at_589_nm_by_polarisation": {"along a": 2.07, "along b": 1.87, "along c": 1.89}, "birefringence_at_long_wavelengths": 0.141, "birefringence_at_589_nm": 0.202, "abbe_number": 10, "onset_of_direct_absorption_at_1_per_μm_eV": 3.47, "onset_above_band_gap_eV": 0.16, "onset_of_direct_absorption_at_10_per_μm_eV": 3.56, "direct_absorption_at_589_nm_per_μm": 0, "efficiency_of_an_ideal_solar_cell_0.5_μm_thick_by_direct_absorption_percent": 1.3}, "structure": {"cell": {"a": 5.301, "b": 11.944, "c": 18.609}, "sites": [["Cd", "4a", 0.0508, 0, 0], ["H", "4b", 0, 0.5374, 0.25], ["H", "4b", 0, 0.951, 0.25], ["H", "8c", 0.0661, 0.2276, 0.1241], ["H", "8c", 0.0055, 0.4299, 0.5696], ["H", "8c", 0.1406, 0.3141, 0.5462], ["H", "8c", 0.1751, 0.4549, 0.3406], ["H", "8c", 0.2115, 0.1379, 0.3294], ["C", "4b", 0, 0.628, 0.25], ["C", "4b", 0, 0.8599, 0.25], ["C", "8c", 0.0377, 0.3174, 0.1242], ["C", "8c", 0.1649, 0.3147, 0.7945], ["C", "8c", 0.1684, 0.1974, 0.7948], ["C", "8c", 0.1528, 0.3644, 0.339], ["C", "8c", 0.2245, 0.3803, 0.0826], ["O", "8c", 0.1259, 0.173, 0.5418], ["O", "8c", 0.1667, 0.3948, 0.5562], ["O", "8c", 0.2416, 0.4867, 0.0877]], "relaxed_in": "r²SCAN+rVV10", "starting_structure": "a measured one from the Crystallography Open Database"}, "ground_state": {"method": "r²SCAN+rVV10", "program": "dft", "energy_above_hull_meV_per_atom": 153, "magnetic_order": "none"}, "notes_on_the_results": {"notes": ["Every transition is moved up by 0.71 eV, which makes the least direct gap 3.47 eV, as in HSE06. The band gap in HSE06 is 3.30 eV, and without phonons nothing is absorbed between the two.", "The transition across r²SCAN+rVV10's least direct gap, at a point near k = (0.13, 1, 0), is weak: its Kane energy 2|p|²/m is 0.19 eV, as a mean over polarisations (0.00 along a, 0.55 along b and 0.02 along c). The first transition at that point whose mean Kane energy is 1 eV or more lies 0.74 eV higher. But absorption is strong just above that gap, so the transition across the least direct gap doesn't describe the edge.", "The polarisations' onsets lie close together: their spread, from where one reaches 1 per μm to where all do, is 0.07 eV.", "Up to 10 eV, the mean ε₂, smoothed, has 5 peaks, of which the lowest in energy and the most prominent are 7.5 at 4.1 eV, 1.1 at 6.1 eV, 1.7 at 8.0 eV and 1.4 at 9.0 eV.", "The remaining notes are on the crystal's structure and ground state.", "Its volume ends 6% smaller than in the measured structure from which it began. The calculation leaves out thermal and zero-point expansion."]}, "run_times": {"this_property": ["HSE06 single point with band energies (62 atoms, 20 k-points, bands at 6 k-points): 81 s on 32 vCPUs (AMD EPYC).", "r²SCAN+rVV10 single point with independent-particle optics, 2 runs (62 atoms, 40 k-points): 48 s (1 k-point for the optics, 86 empty bands) and 11 min (146 empty bands) on 16 vCPUs (AMD EPYC).", "Together these used 3.9 vCPU-hours."]}}